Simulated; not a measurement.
{"formula": "LuTeBr", "space_group": "Pmmn", "property": "refractive index and optical absorption", "method": {"name": "r²SCAN+rVV10 by independent particles, moved to HSE06's gap, without excitons, local fields, phonons or spin–orbit coupling", "program": "dft", "known_error": "In our tests on 54 crystals with direct gaps over 1.2 eV, it missed the refractive index measured below the gap by 3% on average, while Abbe numbers were about a quarter too high, and absorption near the edge was often only half the measured."}, "notes": ["Local fields would lower the index and the absorption most for light polarised perpendicular to its layers. In our tests on four layered semiconductors, that index less the one within the layers was 0.2 to 0.6 too high, so a large birefringence may be half the real one, and a small one many times too small or of the wrong sign. If p, d or f levels of Te form a band edge, spin–orbit coupling mixes them, which can brighten a weak or forbidden transition, though not one that parity forbids, and can shrink the spread between polarisations.", "The onsets share the error of HSE06's gap. In our tests on 150 semiconductors to which it gave 1 to 4 eV, HSE06 missed the measured gap by 0.3 eV on average, and was up to about 1 eV too narrow in ionic ones.", "The remaining notes are on the crystal's structure and ground state.", "The gap in r²SCAN+rVV10 is typically 20 to 30% too narrow, by our tests."], "caution": "Some of these results are doubtful; see the notes after them.", "structure": {"origin_choice": 2, "cell": {"a": 4.104, "b": 5.966, "c": 8.049}, "sites": [["Lu", "2a", 0.25, 0.25, 0.1453], ["Te", "2b", 0.25, 0.75, 0.1291], ["Br", "2b", 0.25, 0.75, 0.626]], "relaxed_in": "r²SCAN+rVV10", "starting_structure": "a calculated one from the Alexandria database"}, "values": {"refractive_index_at_long_wavelengths": 2.43, "electronic_permittivity": 5.89, "refractive_index_at_589_nm": 2.64, "refractive_index_at_589_nm_by_polarisation": {"along a": 2.63, "along b": 2.88, "along c": 2.4}, "birefringence_at_long_wavelengths": 0.316, "birefringence_at_589_nm": 0.482, "abbe_number": null, "onset_of_direct_absorption_at_1_per_μm_eV": 2.93, "onset_above_band_gap_eV": 1.04, "onset_of_direct_absorption_at_10_per_μm_eV": 3.17, "direct_absorption_at_589_nm_per_μm": 0, "efficiency_of_an_ideal_solar_cell_0.5_μm_thick_by_direct_absorption_percent": 3.6}, "ground_state": {"method": "r²SCAN+rVV10", "program": "dft", "energy_above_hull_meV_per_atom": 22, "magnetic_order": "none"}, "notes_on_the_results": {"notes": ["Every transition is moved up by 0.41 eV, which makes the least direct gap 2.02 eV, as in HSE06. The band gap in HSE06 is 1.89 eV, and without phonons nothing is absorbed between the two.", "The transition across r²SCAN+rVV10's least direct gap, at Γ, is forbidden or nearly so: its Kane energy 2|p|²/m is under 0.01 eV. The first transition at that point whose mean Kane energy is 1 eV or more lies 0.95 eV higher.", "Direct absorption that is under 1 per μm, but can still matter in a thick piece, begins at the least direct gap of 2.02 eV.", "Some polarisation reaches 1 per μm at 2.92 eV, and at 3.39 eV all of them do, a spread of 0.47 eV. By axis, it is first reached at 3.03 eV along a, 2.92 eV along b and 3.39 eV along c.", "Up to 9 eV, the mean ε₂, smoothed by 0.1 eV, has peaks of 9.2 at 3.6 eV, 7.1 at 6.7 eV and 7.3 at 7.8 eV.", "The mean index rises by 0.2206 from 656 to 486 nm, for an Abbe number of 7.4, which doesn't count, since the crystal absorbs at or near those wavelengths.", "Sunlight (AM1.5G) offers 17.2 mA/cm² above the band gap of 1.89 eV, of which a film 500 nm thick on a mirror, with no reflection at its front, absorbs 2.6 by direct transitions. With only the radiative loss of a perfect absorber with that gap, a film's efficiency would be 3.6%.", "Spin–orbit coupling, which is left out, narrows the least direct gap by 0.13 eV, and may move the onsets by as much."]}, "run_times": {"this_property": ["HSE06 single point with band energies (6 atoms, 108 k-points, bands at 2 k-points): 20 s on 16 vCPUs (AMD EPYC).", "r²SCAN+rVV10 single point with independent-particle optics (6 atoms, 90 k-points, 45-point k-mesh for the optics, 93 bands, k·p interpolation between the k-points): 48 s on 4 vCPUs (AMD EPYC).", "r²SCAN+rVV10 single point with independent-particle optics (6 atoms, 90 k-points, 1 k-point for the optics, 23 empty bands): 20 s on 4 vCPUs (AMD EPYC).", "Together these used 9.9 vCPU-minutes."]}}